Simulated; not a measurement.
{"material": "amorphous SiO₂/largely crystalline HfO₂ with an oxide layer of 50% In and 50% Zr", "family": "dipole layers between amorphous silica and largely crystalline hafnia", "design": {"dopant": "Zr", "codopant": "In", "share": 50}, "added_cations_1e14_per_cm2": {"In": 3.63, "Zr": 3.63}, "method": "Learned potentials made this structure. NEP89 quenched the two films, and PET-MAD relaxed them, and then, with every mass set to 25 u, melted the middle of the stack at 5000 K, held it at 3200 K for 4.5 ps, cooled it to 1400 K in 9 ps and then to 100 K, and relaxed it. r²SCAN at 500 eV (PAW, Γ point, dipole correction) then relaxed it for up to 12 steps, towards 0.12 eV/Å. Atoms tagged 0 stayed where the potentials put them, and those tagged 2 moved as one body. The undoped stacks' and crystalline oxides' values were calculated beforehand in the DFT code, with the same PAW files. A threshold shift is the vacuum step of a blank, which is the same stack with a layer of HfO₂, less this stack's.", "check_against_measurements": "This method missed its check: for six elements, differences between mean shifts were 0.32 V off, where 0.25 was allowed and predicting no change gives 0.44. That supports a large change's direction, and not its size. The other quantities are unchecked. No measured shift was compared for In. No measured shift was compared for Zr.", "limits": "There is no silicon channel, gate metal or fixed charge, and the layer was put at the interface by hand. The potentials have no explicit long-range electrostatics. PET-MAD's energies favour large dipoles more than r²SCAN's do, so it probably exaggerates differences between layers. The slab's free faces can set its gap. The melt's height is fixed by an assumed volume for each oxide, which the added thickness mostly repeats.", "note": "This is one small glass. Its step scatters from glass to glass by 0.6 to 1.2 V, depending on the layer, so only the mean of many is a prediction. A state's shares are as the DFT code divides it among the atoms, and another division would give other shares.", "zero_of_the_shifts": "The blank only adds HfO₂ to HfO₂, which should shift nothing, yet its vacuum step lies 0.26 ± 0.05 V from that of the stack with no layer, for an unknown cause. So the zero of these shifts is unsure by about that much, and those from the blank were mostly more negative than the measured ones. This layer's mean shift is negative from the blank and positive from the stack with no layer, so the calculation doesn't show which way it moves a threshold.", "threshold_shift_of_all_cells_V": {"mean": -0.121, "standard_error": 0.066, "cells": 128, "mean_from_the_stack_with_no_layer": 0.144}, "r2SCAN": {"vacuum_step_hafnia_less_silica_eV": -1.028, "slab_gap_eV": 3.043, "highest_filled_state_shares": {"O": 0.95, "Si": 0.0, "Hf": 0.05, "Zr": 0.0, "In": 0.0}, "lowest_empty_state_shares": {"O": 0.54, "Si": 0.02, "Hf": 0.03, "Zr": 0.04, "In": 0.37}, "threshold_shift_V": -0.202, "largest_force_left_eV_per_angstrom": 0.084, "dopants": {"In": {"effective_coordination_number": 4.25, "oxygen_bond_angstrom": 2.106, "share_of_its_oxygens_on_Si": 0.08, "share_of_its_oxygens_on_Hf": 0.69}, "Zr": {"effective_coordination_number": 4.66, "oxygen_bond_angstrom": 2.038, "share_of_its_oxygens_on_Si": 0.22, "share_of_its_oxygens_on_Hf": 0.56}}, "Si_O_Si_bridges": 45, "oxygens_on_one_Si": 6, "O_O_bonds": 0}, "structure_from_the_learned_potentials": {"cell_angstrom": [10.5, 10.5, 29.0], "elements": "O Si O O Si Si O O O O O Si O Si O Si O O Si O O O O Si Si O Si O Si O Si O O O Si Si O O Si O O O Si O Si O Si Si Si O O O Si Si O O O Si O O O O O O O Si O O O O O O O O O Hf Hf O O O O O O O O Hf O O O O O O O Hf O O O O O O Hf Hf O O O O Hf O Hf Hf O O O Hf Hf O O O O Hf O O O Hf O Hf O O O Hf Hf Hf O Hf O Hf O Hf Hf Hf Hf O O Hf O O O O Zr O In Zr O O O O In O In O O O Zr In O Zr", "tags": "1000001100100110001011011011110010101011100100010011000011100010000010102122111222221221122212122111122111111221111212211121222222222211112211111111111111111111111111", "positions_angstrom": [[8.339, 9.486, 9.654], [5.124, 1.172, 6.243], [5.323, 3.706, 8.581], [8.865, 1.651, 5.946], [7.66, 2.62, 6.464], [10.136, 1.412, 6.916], [8.591, 0.736, 12.789], [3.97, 0.394, 10.404], [8.237, 4.099, 6.212], [4.528, 6.225, 8.587], [0.106, 8.212, 12.221], [8.641, 9.618, 8.073], [7.549, 8.554, 5.221], [3.824, 2.106, 13.371], [2.87, 2.783, 12.203], [0.167, 6.698, 8.607], [8.772, 8.165, 7.371], [3.753, 8.69, 9.048], [2.956, 10.03, 9.466], [9.89, 0.076, 7.794], [9.103, 3.848, 10.358], [5.104, 1.432, 12.585], [0.75, 8.021, 7.81], [9.562, 7.182, 11.523], [1.274, 9.384, 12.0], [2.434, 0.303, 8.106], [7.213, 8.784, 10.598], [8.058, 7.785, 11.572], [2.337, 3.977, 11.19], [3.411, 4.384, 10.043], [5.025, 7.752, 8.631], [9.002, 6.321, 5.402], [6.206, 1.745, 10.271], [10.246, 2.674, 7.944], [9.928, 1.325, 12.121], [6.013, 2.256, 8.778], [0.663, 0.304, 12.575], [3.163, 4.462, 7.183], [10.226, 2.824, 9.655], [1.99, 5.282, 12.118], [6.29, 9.863, 11.389], [3.552, 1.296, 5.862], [1.809, 5.321, 6.881], [3.302, 0.875, 14.306], [9.44, 5.14, 6.43], [1.423, 5.681, 8.434], [2.34, 0.419, 6.497], [9.123, 4.148, 11.982], [8.935, 7.883, 5.762], [7.305, 10.165, 7.348], [1.71, 9.618, 10.448], [10.078, 2.926, 12.625], [4.047, 4.688, 8.575], [1.264, 8.144, 6.261], [5.156, 1.198, 7.881], [0.493, 4.634, 6.161], [6.214, 7.884, 9.709], [5.369, 0.698, 11.182], [9.94, 1.418, 10.475], [9.471, 5.82, 7.908], [0.996, 1.225, 6.091], [10.416, 8.448, 5.358], [9.665, 5.704, 12.207], [2.024, 6.709, 6.015], [6.22, 2.295, 5.752], [6.49, 9.203, 6.3], [7.465, 2.416, 8.069], [5.609, 8.139, 7.155], [10.15, 7.081, 10.037], [2.268, 9.375, 5.974], [1.135, 3.377, 10.241], [5.518, 10.246, 5.565], [4.441, 5.081, 23.729], [1.849, 4.345, 16.443], [6.926, 10.33, 21.961], [8.4, 3.33, 23.348], [9.414, 6.857, 19.449], [5.099, 9.838, 17.864], [7.907, 6.983, 17.674], [1.676, 3.327, 21.963], [4.443, 8.579, 23.726], [6.923, 3.331, 21.966], [9.648, 3.338, 21.761], [4.444, 1.58, 23.726], [3.124, 8.468, 19.943], [5.811, 5.081, 22.256], [4.401, 10.332, 21.769], [3.455, 1.652, 17.148], [0.533, 7.096, 14.843], [1.676, 6.826, 21.965], [2.001, 1.575, 23.776], [9.696, 1.582, 23.715], [8.29, 8.517, 19.805], [0.562, 5.077, 22.248], [0.164, 3.323, 18.115], [7.255, 8.581, 23.777], [2.0, 5.074, 23.778], [0.256, 1.538, 20.066], [7.866, 10.195, 17.982], [5.188, 1.533, 20.094], [1.535, 1.552, 18.138], [0.565, 8.576, 22.245], [4.397, 6.832, 21.77], [5.655, 5.134, 20.056], [5.654, 8.649, 20.151], [8.312, 4.982, 19.196], [7.538, 5.022, 14.685], [3.073, 5.066, 20.185], [6.731, 8.574, 18.432], [0.566, 1.576, 22.245], [7.256, 1.579, 23.776], [8.44, 2.246, 15.891], [8.318, 1.743, 19.348], [9.341, 10.387, 19.538], [4.472, 3.415, 19.592], [2.001, 8.578, 23.776], [2.426, 6.755, 18.302], [6.925, 6.83, 21.966], [1.678, 10.327, 21.96], [1.844, 4.801, 18.56], [0.171, 10.278, 18.007], [5.415, 6.978, 18.132], [9.694, 5.082, 23.722], [9.442, 3.329, 19.709], [9.696, 8.578, 23.717], [8.402, 6.828, 23.349], [4.396, 3.335, 21.771], [9.648, 6.831, 21.76], [7.254, 5.08, 23.779], [3.146, 3.326, 23.355], [8.402, 10.328, 23.346], [5.813, 1.579, 22.254], [9.652, 10.33, 21.76], [3.148, 10.326, 23.352], [0.311, 8.548, 20.079], [6.512, 5.257, 18.075], [2.531, 2.928, 19.184], [4.063, 6.713, 19.658], [3.148, 6.826, 23.355], [5.814, 8.58, 22.254], [4.292, 10.224, 19.701], [6.157, 3.231, 18.251], [0.296, 5.188, 19.986], [1.64, 8.641, 18.527], [4.092, 4.69, 17.882], [9.219, 5.04, 15.742], [0.898, 1.589, 16.096], [2.422, 8.664, 12.893], [9.377, 7.268, 15.899], [10.445, 7.368, 17.773], [7.948, 0.543, 14.693], [4.059, 0.223, 16.086], [6.131, 0.613, 15.704], [7.775, 4.15, 12.886], [7.807, 6.91, 14.663], [4.259, 3.282, 14.407], [7.092, 1.579, 17.485], [2.362, 9.434, 16.536], [10.346, 3.341, 16.008], [6.076, 4.912, 16.029], [2.453, 0.068, 19.074], [9.228, 9.371, 15.352], [1.974, 6.77, 13.521], [0.569, 10.111, 15.769], [3.4, 6.167, 14.701], [3.796, 4.594, 15.827]]}, "structure_after_r2SCAN": {"cell_angstrom": [10.5, 10.5, 29.0], "elements": "O Si O O Si Si O O O O O Si O Si O Si O O Si O O O O Si Si O Si O Si O Si O O O Si Si O O Si O O O Si O Si O Si Si Si O O O Si Si O O O Si O O O O O O O Si O O O O O O O O O Hf Hf O O O O O O O O Hf O O O O O O O Hf O O O O O O Hf Hf O O O O Hf O Hf Hf O O O Hf Hf O O O O Hf O O O Hf O Hf O O O Hf Hf Hf O Hf O Hf O Hf Hf Hf Hf O O Hf O O O O Zr O In Zr O O O O In O In O O O Zr In O Zr", "tags": "1000001100100110001011011011110010101011100100010011000011100010000010102122111222221221122212122111122111111221111212211121222222222211112211111111111111111111111111", "positions_angstrom": [[8.326, 9.505, 9.653], [5.124, 1.172, 6.243], [5.323, 3.706, 8.581], [8.865, 1.651, 5.946], [7.66, 2.62, 6.464], [10.136, 1.412, 6.916], [8.472, 0.754, 12.558], [3.965, 0.399, 10.369], [8.237, 4.099, 6.212], [4.528, 6.225, 8.587], [0.064, 8.248, 12.135], [8.641, 9.618, 8.073], [7.549, 8.554, 5.221], [3.714, 2.091, 13.152], [2.754, 2.729, 11.996], [0.167, 6.698, 8.607], [8.772, 8.165, 7.371], [3.753, 8.69, 9.048], [2.952, 10.032, 9.448], [9.89, 0.076, 7.794], [9.055, 3.86, 10.231], [5.081, 1.464, 12.495], [0.75, 8.021, 7.81], [9.518, 7.192, 11.485], [1.213, 9.43, 11.922], [2.434, 0.303, 8.106], [7.197, 8.793, 10.581], [8.023, 7.788, 11.547], [2.275, 4.004, 11.097], [3.402, 4.401, 10.017], [5.025, 7.752, 8.631], [9.002, 6.321, 5.402], [6.242, 1.704, 10.242], [10.246, 2.674, 7.944], [9.842, 1.354, 12.024], [6.013, 2.256, 8.778], [0.551, 0.313, 12.556], [3.163, 4.462, 7.183], [10.202, 2.852, 9.595], [1.919, 5.286, 12.029], [6.248, 9.836, 11.381], [3.552, 1.296, 5.862], [1.809, 5.321, 6.881], [3.091, 0.844, 13.957], [9.44, 5.14, 6.43], [1.423, 5.681, 8.434], [2.34, 0.419, 6.497], [9.022, 4.169, 11.836], [8.935, 7.883, 5.762], [7.305, 10.165, 7.348], [1.66, 9.675, 10.386], [9.957, 2.958, 12.557], [4.047, 4.688, 8.575], [1.264, 8.144, 6.261], [5.156, 1.198, 7.881], [0.493, 4.634, 6.161], [6.22, 7.878, 9.692], [5.366, 0.683, 11.136], [9.965, 1.442, 10.4], [9.471, 5.82, 7.908], [0.996, 1.225, 6.091], [10.416, 8.448, 5.358], [9.596, 5.701, 12.134], [2.024, 6.709, 6.015], [6.22, 2.295, 5.752], [6.49, 9.203, 6.3], [7.465, 2.416, 8.069], [5.609, 8.139, 7.155], [10.116, 7.098, 10.01], [2.268, 9.375, 5.974], [1.081, 3.462, 10.139], [5.518, 10.246, 5.565], [4.246, 5.127, 23.232], [1.668, 4.411, 15.951], [6.73, 10.376, 21.465], [8.205, 3.376, 22.852], [9.217, 6.898, 19.022], [4.904, 9.819, 17.414], [7.741, 7.013, 17.24], [1.48, 3.373, 21.466], [4.248, 8.625, 23.229], [6.727, 3.377, 21.469], [9.452, 3.385, 21.264], [4.248, 1.626, 23.23], [2.924, 8.504, 19.451], [5.615, 5.127, 21.759], [4.205, 10.378, 21.272], [3.286, 1.647, 16.736], [0.43, 7.104, 14.613], [1.48, 6.873, 21.468], [1.806, 1.621, 23.28], [9.5, 1.628, 23.218], [8.095, 8.567, 19.34], [0.367, 5.124, 21.751], [-0.038, 3.378, 17.608], [7.06, 8.627, 23.28], [1.805, 5.121, 23.281], [0.064, 1.583, 19.558], [7.675, 10.23, 17.493], [4.99, 1.562, 19.59], [1.341, 1.587, 17.652], [0.37, 8.622, 21.749], [4.202, 6.878, 21.274], [5.446, 5.177, 19.595], [5.459, 8.706, 19.675], [8.125, 5.013, 18.76], [7.322, 5.108, 14.309], [2.846, 5.113, 19.721], [6.544, 8.608, 17.976], [0.37, 1.622, 21.748], [7.061, 1.625, 23.279], [8.261, 2.268, 15.52], [8.118, 1.775, 18.899], [9.168, 10.409, 19.039], [4.245, 3.445, 19.132], [1.806, 8.624, 23.28], [2.242, 6.788, 17.805], [6.729, 6.876, 21.47], [1.483, 10.374, 21.463], [1.621, 4.858, 18.086], [-0.025, 10.302, 17.492], [5.246, 7.006, 17.68], [9.498, 5.128, 23.225], [9.26, 3.351, 19.218], [9.5, 8.625, 23.22], [8.206, 6.874, 22.853], [4.2, 3.382, 21.274], [9.453, 6.877, 21.264], [7.058, 5.126, 23.282], [2.951, 3.372, 22.858], [8.206, 10.375, 22.85], [5.617, 1.626, 21.758], [9.456, 10.377, 21.264], [2.952, 10.372, 22.856], [0.109, 8.611, 19.596], [6.35, 5.298, 17.674], [2.313, 2.984, 18.689], [3.854, 6.741, 19.174], [2.952, 6.872, 22.858], [5.618, 8.627, 21.758], [4.076, 10.259, 19.224], [5.935, 3.294, 17.808], [0.097, 5.224, 19.516], [1.449, 8.673, 18.038], [3.884, 4.749, 17.481], [9.014, 5.088, 15.315], [0.724, 1.633, 15.617], [2.372, 8.744, 12.804], [9.178, 7.319, 15.535], [10.261, 7.378, 17.364], [7.77, 0.512, 14.436], [3.904, 0.191, 15.711], [5.927, 0.648, 15.332], [7.585, 4.17, 12.55], [7.591, 6.991, 14.301], [4.142, 3.282, 14.142], [6.879, 1.642, 17.096], [2.189, 9.424, 16.086], [10.164, 3.376, 15.49], [5.902, 4.964, 15.656], [2.233, 0.103, 18.616], [9.112, 9.365, 14.927], [1.917, 6.829, 13.378], [0.473, 10.161, 15.199], [3.432, 6.314, 14.448], [3.657, 4.647, 15.483]]}, "run_times": ["melt and quench of 2 cells with the learned potential PET-MAD, 64 runs (166 atoms): 2,356 to 4,833 s each on 4 vCPUs (AMD EPYC, Intel Xeon).", "r²SCAN relaxation, 128 runs (166 atoms): 92 to 1,070 s each on 16 vCPUs (AMD EPYC, Intel Xeon).", "HSE06 single point, 4 runs (166 atoms): 469 to 972 s each on 16 vCPUs (AMD EPYC, Intel Xeon)."]}